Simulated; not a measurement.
{"formula": "RbZnPuSe3", "space_group": "Cmcm", "property": "relaxed structure and formation energy", "method": {"name": "r²SCAN+rVV10", "program": "dft", "known_error": "On compounds of Pa to Cm in our tests, with or without rVV10, it missed over 50 measured formation enthalpies by 0.07 to 0.08 eV per atom and 147 volumes by 2.2% on average."}, "notes": ["A learned potential took the relaxation's first steps, and DFT finished it. No distortion of lower symmetry was looked for, except any that an order of spins or orbitals brings, so the crystal may be unstable against one.", "The values with spin–orbit coupling rest on a further run, with no atom moved and the spins started along c. All the others leave it out. With Pa to Cm we haven't tested the coupling's effect on the formation energy against measurement, and it can differ much between functionals and between programs.", "The hull is built from a list of measured and predicted phases of these elements, in the same method. Most of those were relaxed by a learned potential and then loosely by DFT, which in a few left the potential's cell as it was.", "In our tests the cohesive energies of Th to Cm missed by up to 1 eV per atom.", "The density takes Pu's mass number as 244.", "A label such as Se1 counts that element's sites, in the structure's order.", "The formation energy is relative to bcc Rb, hcp Zn, distorted δ-Pu (not its usual form, antiferromagnetic in r²SCAN+rVV10, unlike the real metal) and trigonal Se.", "Our list of phases has no other structure of this formula, so none was compared.", "A partly filled 5f shell has several states in r²SCAN, and a calculation can end in one that is up to 0.1 eV per atom above the lowest, with another gap and another ranking of the magnetic orders.", "The moments on plutonium are the spins alone, without the orbital moment, which opposes the spin and is usually as large or larger. The real moments on plutonium, and their order, may be quite different, or they may vanish. With five 5f electrons plutonium's real moment is about 1 μB at most, and with six it is zero, so a larger spin here doesn't mean a larger real moment.", "Plutonium has no stable isotope, so this crystal is radioactive.", "r²SCAN+rVV10 can choose the wrong magnetic order, or give one to a crystal that really has none."], "caution": "Some of these results are doubtful; see the notes after them.", "structure": {"cell": {"a": 4.194, "b": 14.888, "c": 11.182}, "sites": [["Rb", "4c", 0, 0.2571, 0.25], ["Zn", "4c", 0, 0.5402, 0.25], ["Pu", "4a", 0, 0, 0], ["Se", "4c", 0, 0.9402, 0.25], ["Se", "8f", 0, 0.3733, 0.5665]], "relaxed_in": "r²SCAN+rVV10", "before_relaxation": {"source": "a calculated one from the Alexandria database", "space_group": "Cmcm", "cell": {"a": 4.229, "b": 15.454, "c": 11.132}, "sites": [["Rb", "4c", 0, 0.2544, 0.25], ["Zn", "4c", 0, 0.5352, 0.25], ["Pu", "4a", 0, 0, 0], ["Se", "4c", 0, 0.939, 0.25], ["Se", "8f", 0, 0.3789, 0.5645]]}}, "values": {"formation_energy_eV_per_atom": -1.495, "energy_above_hull_meV_per_atom": 0, "cohesive_energy_eV_per_atom": 3.88, "band_gap_eV": 0.56, "gap_is_direct": false, "least_direct_gap_eV": 0.71, "density_g_per_cm3": 6.01, "volume_Å3_per_atom": 29.09, "magnetic_order": "ferromagnetic", "kind_of_order_is_decided_in_this_method": false, "net_moment_μB_per_formula_unit": 5.0, "formation_energy_with_spin_orbit_eV_per_atom": -1.478, "band_gap_with_spin_orbit_eV": 0.5, "dimensions_of_bonding": 3, "is_polar": false, "nearest_neighbours_Å": {"Zn–Se": 2.42, "Pu–Se": 2.92, "Rb–Se": 3.44}, "neighbours": {"Rb": "8 Se (2 at 3.44, 4 at 3.52 and 2 at 3.94 Å) and 2 Zn at 3.85 Å [1 more Se at 4.72 Å]", "Zn": "4 Se (2 at 2.42 and 2 at 2.57 Å) [ZnSe₄ tetrahedron, angles 108 to 116°]", "Pu": "6 Se (4 at 2.92 and 2 at 2.93 Å) [PuSe₆ octahedron]", "Se1": "2 Zn at 2.57 Å (109° apart), 2 Pu at 2.93 Å and 2 Rb at 3.44 Å", "Se2": "1 Zn at 2.42 Å, 2 Pu at 2.92 Å and 3 Rb (2 at 3.52 and 1 at 3.94 Å)"}, "shortest_distances_of_other_pairs_Å": {"Zn–Pu": 3.55}, "lowest_mixture_of_other_formulas": [{"formula": "RbPuSe2", "space_group": "R-3m", "share_of_atoms": 0.667, "formation_energy_eV_per_atom": -1.82, "structure_is_by_analogy": true}, {"formula": "ZnSe", "space_group": "F-43m", "share_of_atoms": 0.333, "formation_energy_eV_per_atom": -0.828, "structure_is_from": "the Materials Project"}], "energy_above_that_mixture_meV_per_atom": -5}, "notes_on_the_results": {"notes": ["Through its 4 Se, Zn shares edges with 4 Pu, and corners with 2 Zn (Zn–Se–Zn 109°). Through its 6 Se, Pu shares edges with 4 Zn and 2 Pu, and corners with 2 Pu (Pu–Se–Pu 145°). That count leaves out Rb.", "The magnetic order is undecided, since the lowest states are too close to rank with confidence.", "The band gap is indirect, from Γ to the zone-boundary point k = (0.5, 0.5, 0). Both edges of the gap belong to the majority spin. The least direct gap within one spin lies at the zone-boundary point k = (0.5, 0.5, 0). r²SCAN puts the filled 5f levels of plutonium too high and the empty ones too low, so the real gap may be much wider than r²SCAN's. Here k is in the reciprocal axes of the conventional cell.", "Spin–orbit coupling changes the gap by at most a third, and on average narrows the direct gaps by under a third of the least one, so the bands are taken not to be inverted by it."]}, "run_times": {"relaxation_and_ground_state": ["The learned potential PET-OMat, first guess at the structure, which DFT may not use (12 atoms): 8 s on 4 vCPUs (Intel Xeon).", "r²SCAN+rVV10 single point (12 atoms, 24 k-points, spin-polarised): 1.9 min on 4 vCPUs (Intel Xeon).", "r²SCAN+rVV10 single point, 16 runs (spin-polarised): from 28 s (12 atoms, 80 k-points, light settings) to 6.3 min (48 atoms, 36 k-points, light settings) on 16 vCPUs, summing to 25 min.", "r²SCAN+rVV10 relaxation (12 atoms, 81 k-points, spin-polarised, 8 steps): 5.0 min on 16 vCPUs (Intel Xeon).", "r²SCAN+rVV10 single point with band energies, 4 runs (12 atoms, spin-polarised): from 72 s (48 k-points, bands at 15 k-points) to 2.3 min (120 k-points, bands at 100 k-points) on 16 vCPUs (Intel Xeon), summing to 6.2 min.", "r²SCAN+rVV10+SOC single point with band energies, 2 runs (12 atoms, 48 k-points): 7.0 min (bands at 15 k-points) and 8.3 min (with a search for the band edges over many further k-points) on 16 vCPUs.", "Together these used 14 vCPU-hours."]}}